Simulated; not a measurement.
{"formula": "Na3Sc2PaTe6", "space_group": "C2/m", "property": "magnetic ground state among collinear orders", "method": {"name": "r²SCAN+rVV10", "program": "dft", "known_error": "On compounds of Ce, Yb and the actinides in our tests, it told rightly whether a magnet has a net moment or is an antiferromagnet in 29 of 41, and gave moments to 30 of 43 that have no magnetic order. Its competing phases and elements may have used any of our builds. Put on one zero, their energies agreed within 0.13 meV per atom in nine of ten, but about one magnetic run in fifty ended in another state."}, "notes": ["The moments are spins alone, and a site's is that within a sphere whose radius is about 0.4 of its atom's shortest bond.", "The values with spin–orbit coupling rest on a further run, with no atom moved and the spins started along c. All the others leave it out.", "The polarisation is averaged over about 0.1 eV.", "Few compounds of Pa have been made, so a missing competing phase is likelier than usual.", "A partly filled 5f shell has several states in r²SCAN, and a calculation can end in one that is up to 0.1 eV per atom above the lowest, with another gap and another ranking of the magnetic orders. In our tests, r²SCAN's volumes for metals with moments on uranium, plutonium or americium ran from 6% too small to 15% too large.", "r²SCAN+rVV10 can give a metal moments that are too large, or that the real one lacks, and can choose the wrong order."], "caution": "Some of these results are doubtful; see the notes after them.", "values": {"magnetic_order": "ferromagnetic", "kind_of_order_is_decided_in_this_method": false, "net_moment_μB_per_formula_unit": 1.91, "magnetisation_T": 0.063, "site_moments_μB": {"Sc": 0.17, "Pa": 1.27}, "spin_polarisation_at_fermi_level_percent": 77, "with_spin_orbit": {"sizes_of_spin_moments_μB": {"Sc": 0.18, "Pa": 1.12}, "net_spin_moment_μB_per_formula_unit": 1.82}, "without_it_on_the_same_k_points": {"sizes_of_spin_moments_μB": {"Sc": 0.18, "Pa": 1.26}, "net_spin_moment_μB_per_formula_unit": 1.91}, "list_of_orders_from_another_structure_or_filling": [{"order": "spins opposed in 2/3 of the Pa–Pa pairs at 7.42 Å and all at 7.86 Å", "energy_meV_per_magnetic_atom": -42}, {"order": "spins opposed in 2/3 of the Pa–Pa pairs at 7.42 Å and none at 7.86 Å", "energy_meV_per_magnetic_atom": -42}, {"order": "spins opposed in none of the Pa–Pa pairs at 7.42 Å and all at 7.86 Å", "energy_meV_per_magnetic_atom": -3.2}, {"order": "parallel spins", "energy_meV_per_magnetic_atom": 0}]}, "structure": {"cell": {"a": 7.412, "b": 12.864, "c": 7.852, "beta": 108.45}, "sites": [["Na", "2a", 0, 0, 0], ["Na", "4g", 0, 0.3386, 0], ["Sc", "4h", 0, 0.1671, 0.5], ["Pa", "2d", 0, 0.5, 0.5], ["Te", "4i", 0.2297, 0, 0.7298], ["Te", "8j", 0.2506, 0.3266, 0.7311]], "relaxed_in": "r²SCAN+rVV10", "starting_structure": "a calculated one from the Alexandria database"}, "ground_state": {"method": "r²SCAN+rVV10", "program": "dft", "energy_above_hull_meV_per_atom": 20}, "notes_on_the_results": {"notes": ["By their coarse meshes of k-points, the list's energies can be several meV off.", "The moments on protactinium are the spins alone, without the orbital moment, which opposes the spin and is usually as large or larger. The real moments on protactinium, and their order, may be quite different, and in many such metals they vanish.", "The magnetic order is undecided, since an order that lay near or below parallel spins in rougher runs has no final run on this structure. The values are for the lowest that has one.", "This is the lowest state found from seven collinear starts. The list's distances and energies, per Pa, are from rougher runs with fewer k-points, on the structure to which parallel spins first relaxed. With the two compared states relaxed and with the full k-points, the best other state lies 18.7 meV per Pa higher. The list leaves out further states, from +21 up.", "Parallel spins gain 61 meV per Pa by a distortion that changes the crystal's symmetry, to which an opposed order led. Much of that gain may come from another filling of the f orbitals, and not from the atoms' moves.", "Another order, which lay 3.2 meV per Pa below parallel spins in the rougher runs, has no final run on this state's structure. So their lead may be smaller.", "The list is from before parallel spins gained 61 meV per Pa, so its differences hold much of that gain, and aren't couplings of the spins.", "It isn't a half-metal: the minority spin has a gap of 1.44 eV, but the Fermi level lies 0.10 eV above it. DFT can miss strong correlation in the 5f bands of protactinium, so the real states at the Fermi level may be quite different."]}}